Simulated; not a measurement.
{"formula": "Mg5ZnIn", "space_group": "P4/mmm", "property": "electric field gradients and quadrupole couplings", "method": {"name": "r²SCAN", "program": "dft", "known_error": "In our tests on 74 crystals, 83 quadrupole couplings of various elements lay typically 10% from the measured ones, and within 25% four times in five, though small ones can be far off."}, "notes": ["The gradients are for atoms at rest. Vzz is the tensor's principal value of largest size. A coupling is the size of eQVzz/h, for the isotope's tabulated quadrupole moment Q (Stone, IAEA, INDC(NDS)-0833, 2021). A site's number counts its element's sites in the structure's order.", "Spin–orbit coupling is left out, which can move the gradients at and beside In. In our tests it moved some heavy elements' by next to nothing, and Bi's in Bi₂Se₃ by over half."], "caution": "Some of these results are doubtful; see the notes after them.", "structure": {"cell": {"a": 4.531, "c": 7.553}, "sites": [["Mg", "1a", 0, 0, 0], ["Mg", "4i", 0, 0.5, 0.2919], ["Zn", "1d", 0.5, 0.5, 0.5], ["In", "1c", 0.5, 0.5, 0]], "relaxed_in": "r²SCAN", "starting_structure": "a calculated one from the Alexandria database"}, "values": {"sites": {"Mg1": {"Vzz_1e21_V_per_m2": -0.75, "asymmetry": 0.0, "isotope": "25Mg", "quadrupole_coupling_size_MHz": 3.59, "highest_NQR_line_MHz": 1.08}, "Mg2": {"Vzz_1e21_V_per_m2": -0.76, "asymmetry": 0.7, "isotope": "25Mg", "quadrupole_coupling_size_MHz": 3.67, "highest_NQR_line_MHz": 1.02}, "Zn": {"Vzz_1e21_V_per_m2": 2.86, "asymmetry": 0.0, "isotope": "67Zn", "quadrupole_coupling_size_MHz": 8.44, "highest_NQR_line_MHz": 2.53}, "In": {"Vzz_1e21_V_per_m2": 5.69, "asymmetry": 0.0, "Vzz_axis": "along c", "isotope": "115In", "quadrupole_coupling_size_MHz": 106, "highest_NQR_line_MHz": 17.7}}}, "ground_state": {"method": "r²SCAN", "program": "dft", "energy_above_hull_meV_per_atom": 67, "magnetic_order": "none"}, "notes_on_the_results": {"notes": ["By Löwdin's projections, In's p orbital along the axis of Vzz holds 1.17 electrons, and the two across it 1.23 each on average. These counts move charge from anions to cations, so they compare only between sites with like neighbours, and to about 0.03 electron. In our tests an imbalance of under 0.2 electron followed the gradient poorly.", "At Mg1, Mg2 and Zn, a coarser mesh of k-points may change the gradient by up to a quarter, or by 0.04 × 10²¹ V/m² where it is small."]}, "run_times": {"this_property": ["r²SCAN single point with electric field gradients (7 atoms, 2,592 k-points): 7 s on 16 vCPUs (AMD EPYC).", "r²SCAN single point with electric field gradients (7 atoms, 1,210 k-points): 15 s on 4 vCPUs (Intel Xeon).", "r²SCAN single point (7 atoms, 576 k-points): 28 s on 4 vCPUs (Intel Xeon).", "Together these used 4.7 vCPU-minutes."]}}